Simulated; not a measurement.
{"formula": "C18H20Ag2N4O6S2", "space_group": "P-1", "property": "band gap under pressure", "method": {"name": "r²SCAN+rVV10, from cells of slightly less and more volume with the shape and atoms relaxed, at 0 K", "program": "dft", "known_error": "In our tests of r²SCAN on nine mostly stiff crystals without moments, the gap's dE/d ln V was on average 1.0 eV from the measured one and its dE/dP 7 meV per GPa, though a soft crystal's error per GPa can be many times that."}, "notes": ["Its molecules, chains or layers are only weakly bound to one another, so the modulus, and any slope per GPa, is rough.", "The remaining notes are on the crystal's structure and ground state.", "r²SCAN+rVV10 puts Cu's and Ag's filled d levels too high, so such a compound's gap is typically 0.6 to 1.1 eV too narrow, and can close."], "caution": "Some of these results are doubtful; see the notes after them.", "values": {"gap_slope_with_pressure_meV_per_GPa": null, "gap_slope_with_log_volume_eV": null, "least_direct_gap_slope_with_log_volume_eV": null, "hydrostatic_bulk_modulus_GPa": 13.8}, "structure": {"cell": {"a": 7.318, "b": 7.599, "c": 9.796, "alpha": 109.76, "beta": 94, "gamma": 93.53}, "sites": [["Ag", "2i", 0.0564, 0.1066, 0.1651], ["C", "2i", 0.0562, 0.9345, 0.4453], ["C", "2i", 0.2182, 0.4858, 0.1552], ["C", "2i", 0.2073, 0.3715, 1.0086], ["C", "2i", 0.2458, 1.0229, 0.4403], ["C", "2i", 0.3278, 0.826, 0.9856], ["C", "2i", 0.3745, 0.4996, 0.2495], ["C", "2i", 0.3523, 0.2682, 0.9514], ["C", "2i", 0.4939, 0.721, 0.9544], ["C", "2i", 0.4858, 0.6074, 0.8092], ["O", "2i", 0.1547, 0.4775, 0.6661], ["O", "2i", 0.3039, 0.9309, 0.1096], ["O", "2i", 0.328, 0.732, 0.6158], ["N", "2i", 0.2099, 0.7947, 0.8657], ["N", "2i", 0.235, 0.1819, 0.3868], ["H", "2i", 0.0188, 0.1086, 0.664], ["H", "2i", 0.0724, 0.8069, 0.4709], ["H", "2i", 0.1029, 0.562, 0.1987], ["H", "2i", 0.0833, 0.3614, 0.9382], ["H", "2i", 0.1935, 0.2938, 0.4658], ["H", "2i", 0.3235, 0.9204, 0.3657], ["H", "2i", 0.3217, 0.0669, 0.549], ["H", "2i", 0.3816, 0.5856, 0.3639], ["H", "2i", 0.3639, 0.2206, 0.3687], ["H", "2i", 0.3444, 0.1783, 0.838], ["S", "2i", 0.282, 0.6446, 0.7208]], "relaxed_in": "r²SCAN+rVV10", "starting_structure": "a measured one from the Crystallography Open Database"}, "ground_state": {"method": "r²SCAN+rVV10", "program": "dft", "energy_above_hull_meV_per_atom": 240, "band_gap_eV": 2.51, "magnetic_order": "none"}, "notes_on_the_results": {"notes": ["With 2% less and more volume (steps of 0.02 in ln V), and the shape and atoms relaxed, the pressure changes by +0.29 and −0.26 GPa, which is a bulk modulus of 13.8 GPa. Each 1% of volume changes a by 0.25%, b by 0.34% and c by 0.38%, and the angles too.", "The r²SCAN+rVV10 gap changes by −57 meV when squeezed and by +66 meV when stretched. Those make no single slope. The squeezed side alone gives a dE/d ln V of 2.85 eV and the stretched side 3.28, and neither counts as a result.", "The least direct gap changes by −57 meV when squeezed and by +66 meV when stretched. Those make no single slope. The squeezed side alone gives a dE/d ln V of 2.85 eV and the stretched side 3.32, and neither counts as a result.", "The remaining notes are on the crystal's structure and ground state.", "Its volume ends 5% smaller than in the measured structure from which it began. The calculation leaves out thermal and zero-point expansion."]}, "run_times": {"this_property": ["r²SCAN+rVV10 relaxation in a fixed cell, 11 runs (52 atoms, 96 k-points): from 36 s (1 step) to 2.4 min (11 steps) on 16 vCPUs (AMD EPYC), summing to 17 min.", "r²SCAN+rVV10 single point with band energies, 3 runs (52 atoms): from 17 s (24 k-points, bands at 55 k-points) to 26 s (24 k-points, bands at 58 k-points) on 16 vCPUs (AMD EPYC), summing to 68 s.", "Together these used 4.8 vCPU-hours."]}}